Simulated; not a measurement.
{"formula": "C10H6N2O4S2", "space_group": "P2_1/c", "property": "orbital make-up of the electronic states", "method": {"name": "r²SCAN+rVV10, with Löwdin's projections of the states", "program": "our DFT code", "known_error": "In our tests on 61 crystals, our DFT code and VASP agreed within 0.05 eV on a centre and 1 point on a share nine times in ten, but another choice of orbitals often changes a share by 10 to 60% of itself, and typically moves a centre by 0.1 eV, or by 0.3 for an early metal's d and 0.7 for a metal's p."}, "notes": ["Our DFT code projects the states on free atoms' orbitals, made orthogonal by Löwdin's method, and our own script averages over energy, so counts and shares are approximate.", "A shell's centre is the mean energy of the middle 80% of its filled states, over all its element's atoms, and its marks are the means around their 10% and 90% points. Its count includes its share of the bonds, so a formally empty shell has one too.", "Energies are from the valence-band top, and states are counted down to −12 eV. A shell may have gaps between its marks, so its centre is a mean and needn't be a level. Weight in a distant band can pull a mark far out, and the centre too.", "The shares of the highest filled and the lowest empty state are means over any states that are degenerate with them. Those within 0.3 eV can differ, since a flatter band nearby can outweigh that state.", "The rest of the states lies in shells that aren't named, such as most elements' outer s, or in no orbital, as between the atoms."], "caution": "Some of these results are doubtful; see the notes after them.", "values": {"filled_shells": {"C 2p": {"electrons_per_atom": 2.3, "centre_eV": -6.21, "lower_mark_eV": -9.6, "upper_mark_eV": -2.8}, "H 1s": {"electrons_per_atom": 0.6, "centre_eV": -5.71, "lower_mark_eV": -8.6, "upper_mark_eV": -3.2}, "O 2p": {"electrons_per_atom": 4.6, "centre_eV": -4.3, "lower_mark_eV": -7.4, "upper_mark_eV": -1.8}, "N 2p": {"electrons_per_atom": 2.9, "centre_eV": -5.39, "lower_mark_eV": -10.3, "upper_mark_eV": -1.7}, "S 3p": {"electrons_per_atom": 3.7, "centre_eV": -4.26, "lower_mark_eV": -7.8, "upper_mark_eV": -0.3}}, "shares_within_0.3_eV_of_the_valence_band_top_percent": {"S 3p": 57, "C 2p": 29, "N 2p": 10, "H 1s": 1, "O 2p": 1, "the rest": 2}, "shares_within_0.3_eV_of_the_conduction_band_bottom_percent": {"C 2p": 68, "O 2p": 26, "S 3p": 2, "the rest": 4}, "shares_of_the_highest_filled_state_percent": {"S 3p": 56, "C 2p": 31, "N 2p": 9, "O 2p": 1, "H 1s": 1, "the rest": 2}, "shares_of_the_lowest_empty_state_percent": {"C 2p": 69, "O 2p": 25, "S 3p": 2, "the rest": 4}}, "structure": {"cell": {"a": 8.638, "b": 5.11, "c": 14.127, "beta": 122.37}, "sites": [["C", "4e", 0.0375, 0.179, 0.0896], ["C", "4e", 0.1024, 0.1615, 0.6927], ["C", "4e", 0.1607, 0.5118, 0.6145], ["C", "4e", 0.3068, 0.009, 0.2362], ["C", "4e", 0.36, 0.1886, 0.8913], ["H", "4e", 0.2681, 0.1974, 0.9222], ["H", "4e", 0.4096, -0.0105, 0.8976], ["H", "4e", 0.4755, 0.1802, 0.4397], ["O", "4e", 0.029, 0.53, 0.2021], ["O", "4e", 0.4352, 0.6377, 0.7901], ["N", "4e", 0.264, 0.2269, 0.2761], ["S", "4e", 0.169, 0.758, 0.5323]], "relaxed_in": "r²SCAN+rVV10", "starting_structure": "a measured one from the Crystallography Open Database"}, "ground_state": {"method": "r²SCAN+rVV10", "program": "our DFT code", "energy_above_hull_meV_per_atom": 260, "magnetic_order": "none"}, "notes_on_the_results": {"notes": ["What a shell has below the lowest energy that is counted, as in the 2s bands of N, O and F, is left out, so its count can be short. That limit may run through a band here, so the marks and centres of N 2p may depend on it.", "The remaining notes are on the crystal's structure and ground state.", "Its volume ends 7% smaller than in the measured structure from which it began. The calculation leaves out thermal and zero-point expansion.", "In our tests on crystals of molecules, so narrow a gap in r²SCAN+rVV10 was typically 25 to 40% narrower than HSE06's, which may itself be too narrow."]}, "run_times": {"this_property": ["Our DFT code, r²SCAN+rVV10 single point with density of states (48 atoms, 45 k-points, 385-point k-mesh for the density of states): 92 s on 16 vCPUs (Intel Xeon)."]}}